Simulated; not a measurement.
{"formula": "BaV2O6·H2O", "space_group": "P2_12_12_1", "property": "the elastic constants, and the bulk, shear and Young's moduli, in a hybrid", "method": {"name": "small strains in a hybrid, starting from the crystal as relaxed in r²SCANh", "program": "dft", "run_in": "r²SCANh", "as_run": ["The DFT code strained the relaxed crystal in r²SCANh. Its stresses are corrected for a coarse k-mesh by runs of r²SCAN."], "by_quantity": ["bulk modulus: r²SCANh, Hill's mean"], "in_general": "The crystal is strained slightly along each independent direction, in the hybrid that relaxed it and its own magnetic order. Each cell's atoms are relaxed on a coarse k-mesh, and r²SCAN's change of stress on a fine one corrects for that, except in a magnetic or correlated insulator, or where a strain nearly closes r²SCAN's gap. The moduli are Hill's means at 0 K. The DFT code relaxes the crystal and each strained cell's atoms, and gives the stresses. Our own scripts combine them and fit the constants."}, "notes": ["The DFT code strained the relaxed crystal in r²SCANh. Its stresses are corrected for a coarse k-mesh by runs of r²SCAN."], "values": {"bulk_modulus_in_GPa": 34, "shear_modulus_in_GPa": 18, "Young's_modulus_in_GPa": 46}, "structure": {"cell": {"a": 7.375, "b": 8.975, "c": 9.796}, "sites": [["Ba", "4a", 0.2374, 0.1051, 0.4739], ["V", "4a", 0.0304, 0.7708, 0.6769], ["V", "4a", 0.2217, 0.4975, 0.4919], ["O", "4a", 0.0078, 0.2374, 0.6615], ["O", "4a", 0.0564, 0.5959, 0.5912], ["O", "4a", 0.1027, 0.3826, 0.3962], ["O", "4a", 0.1052, 0.8601, 0.3347], ["O", "4a", 0.1419, 0.6034, 0.084], ["O", "4a", 0.1573, 0.373, 0.89], ["O", "4a", 0.2128, 0.8731, 0.6704], ["H", "4a", 0.0155, 0.8725, 0.2628], ["H", "4a", 0.1511, 0.7601, 0.3256]], "relaxed_in": "r²SCANh", "starting_structure": "one from the Crystallography Open Database (Avtamonova et al., Izvestiya Akademii Nauk SSSR, Neorganicheskie Materialy, 1988), to which we added H by geometry"}, "notes_on_the_results": {"notes": ["Elastic constants in GPa (atoms relaxed under strains of about 1%, x along a and y in the plane of a and b): C₁₁ = 63.7, C₁₂ = 30.6, C₁₃ = 24.4, C₂₂ = 79.0, C₂₃ = 24.6, C₃₃ = 33.3, C₄₄ = 15.5, C₅₅ = 21.4, C₆₆ = 27.9.", "A polycrystal, by Hill's mean: bulk modulus 34.1 GPa, shear modulus 18.0 GPa, Young's modulus 46.0 GPa, Poisson's ratio 0.28.", "Held at r²SCANh's lattice and not its own, and with its atoms relaxed, r²SCAN gives a bulk modulus of 34.3 GPa and a shear modulus of 17.9 GPa."]}, "run_times": {"this_calculation": ["r²SCAN relaxation in a fixed cell for the elastic constants, 7 runs (48 atoms, 36 k-points): from 93 s (7 steps) to 2.5 min (8 steps) on 16 vCPUs, summing to 14 min.", "r²SCANh relaxation in a fixed cell for the elastic constants, 6 runs (48 atoms, 4 k-points, 4 steps): 24 to 37 s each on 16 vCPUs, summing to 3.2 min.", "r²SCAN single point for the elastic constants, 6 runs (48 atoms, 4 k-points): 23 to 25 s each on 4 vCPUs (Intel Xeon), summing to 2.5 min.", "r²SCAN single point for the elastic constants, 6 runs (48 atoms, 36 k-points): 18 to 42 s each on 16 vCPUs, summing to 2.7 min.", "Together these used 5.4 vCPU-hours."]}}